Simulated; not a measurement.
{"formula": "PrOCl", "space_group": "P4/nmm", "property": "band gap under pressure", "method": {"name": "r²SCAN, from cells of slightly less and more volume with the shape and atoms relaxed, at 0 K", "program": "our DFT code", "known_error": "In our tests of r²SCAN on nine mostly stiff crystals without moments, the gap's dE/d ln V was on average 1.0 eV from the measured one and its dE/dP 7 meV per GPa, though a soft crystal's error per GPa can be many times that; none of those tests used our PAW files with 4f in the core."}, "notes": ["With 4f held in the core, the band edges are those of the other electrons, and the real crystal may have a 4f level between them.", "The remaining notes are on the crystal's structure and ground state.", "Pr is calculated as trivalent, with its 4f electrons held in the core, so their moment and levels are left out. Its PAW file is pslibrary's, regenerated with an added f projector that was set by agreement with VASP.", "Pr's filled 4f level can really lie above the anions' bands, and narrow the gap greatly.", "The gap in r²SCAN is usually too narrow, unless a real 4f level lies inside it."], "values": {"gap_slope_with_pressure_meV_per_GPa": -53.9, "gap_slope_with_log_volume_eV": 4.38, "least_direct_gap_slope_with_log_volume_eV": 3.85, "hydrostatic_bulk_modulus_GPa": 81.4}, "structure": {"origin_choice": 2, "cell": {"a": 4.092, "c": 6.847}, "sites": [["Pr", "2c", 0.25, 0.25, 0.175], ["O", "2a", 0.75, 0.25, 0], ["Cl", "2c", 0.25, 0.25, 0.6284]], "relaxed_in": "r²SCAN", "starting_structure": "a measured one from the Crystallography Open Database"}, "ground_state": {"method": "r²SCAN", "program": "our DFT code", "energy_above_hull_meV_per_atom": 0, "band_gap_eV": 5.11, "magnetic_order_without_4f_moments": "none"}, "notes_on_the_results": {"notes": ["With 2% less and more volume (steps of 0.02 in ln V), and the shape and atoms relaxed, the pressure changes by +1.72 and −1.53 GPa, which is a bulk modulus of 81.4 GPa. Each 1% of volume changes a by 0.26% and c by 0.48%.", "The r²SCAN gap changes by −90 meV when squeezed and by +86 meV when stretched, so dE/d ln V is 4.38 eV and dE/dP is −53.9 meV per GPa.", "The least direct gap changes by −78 meV when squeezed and by +76 meV when stretched, so its dE/d ln V is 3.85 eV and its dE/dP is −47.3 meV per GPa."]}, "run_times": {"this_property": ["Our DFT code, r²SCAN relaxation in a fixed cell, 7 runs (6 atoms, 384 k-points): from 8 s (1 step) to 16 s (4 steps) on 4 vCPUs (AMD EPYC), summing to 79 s.", "Our DFT code, r²SCAN single point with band energies, 3 runs (6 atoms, bands at 44 k-points): from 4 s to 8 s (both of those: 72 k-points) on 4 vCPUs (AMD EPYC), summing to 20 s.", "Together these used 6.6 vCPU-minutes."]}}